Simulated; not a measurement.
{"material": "amorphous Ta₈₄Hf₁₆ oxide", "family": "optical oxide films and glasses", "design": {"base": "Ta", "second": "Hf", "second_percent": 16, "third": null, "third_percent": 0, "fourth": null, "fourth_percent": 0}, "nominal_atomic_percent": {"Hf": 4.68, "O": 70.76, "Ta": 24.56}, "method": "One cell of this glass, which learned potentials quenched from the melt and DFT then relaxed. One cell's values scatter about the glass's. Springs kept the hot anions from pairing. So fast a quench leaves more disorder than a real glass has, and the composition may really crystallise or unmix. VASP then calculated the cells in r²SCAN+rVV10 at one k-point, without spin. A learned potential proposes how the ions follow a strain or a field, and directions in which it slides are pinned. That can leave one cell's modulus a fifth too high. The moduli are Voigt's averages, an upper bound. Neighbours are counted within 1.32 times the cation's usual distance to its three nearest anions, and their means are over the cations. The mean bond length averages each kind of bond's median. The formation energy is from the elements' crystals and molecules, with no correction. The electrons' responses are plain r²SCAN's. The spectrum is of independent electrons on a finer mesh, with the empty bands raised by HSE06's shift. Tauc's line is fitted where α is 30,000 to 200,000 per cm, and no gap is given where it ends well below the cells' lowest transitions. The index is at 633 nm, from ε∞ in a finite field, with that spectrum's dispersion.", "check_against_measurements": {"summary": "Against measurements on dense films and bulk glasses of oxides and oxynitrides, this method's mean error, and its root-mean-square error in a change, were: density 1% low and 5% (45 cases); Young's modulus 18% low and 21% (29 cases); index 1% high and 3% (34 cases); dielectric constant κ 3% low and 37% (76 cases); Tauc gap 13% low and 23% (31 cases, and 1 with no value). Over amorphous materials of all sorts, they were 1% high and 2% for 50 bond lengths, and 1% high and 13% for 53 coordination numbers. No formation energy or thermal conductivity was compared.", "properties": {"density": {"bar": "met", "least_change_taken_as_resolved": "12%"}, "Young's modulus": {"bar": "missed, with an error in a change of 21% (23% among films), against a bar of 11% and 64% for predicting no change", "least_change_taken_as_resolved": "26%"}, "refractive index": {"bar": "missed, with an error in a change of 4.1% among films, against a bar of 3.5% and 19% for predicting no change", "least_change_taken_as_resolved": "7%"}, "dielectric constant κ": {"bar": "missed, with an error in a change of 37% (45% among films), against a bar of 15% and 90% for predicting no change", "least_change_taken_as_resolved": "57%"}, "Tauc gap": {"bar": "missed, with an error in a change of 23%, against a bar of 9% and 39% for predicting no change", "least_change_taken_as_resolved": "26%"}, "mean bond length": {"bar": "missed, with an error in a change of 2.7% among films, against a bar of 2% and 22% for predicting no change", "least_change_taken_as_resolved": "4%"}, "mean coordination number": {"bar": "missed, with an error in a change of 13% (15% among films), against a bar of 10% and 69% for predicting no change", "least_change_taken_as_resolved": "17%"}}}, "atoms_in_the_cell": {"Hf": 5, "O": 70, "Ta": 24}, "density_g_per_cm3": 8.039, "youngs_modulus_gpa": 110.146, "mean_coordination": 5.897, "mean_bond_length_angstrom": 2.001, "formation_energy_ev_per_atom": -3.128, "static_dielectric_constant": 21.238, "refractive_index": 2.136, "tauc_gap_ev": 4.651, "bulk_modulus_gpa": 88.392, "shear_modulus_gpa": 42.616, "electronic_dielectric_constant": 4.38, "hse06_gap_between_levels_at_gamma_ev": 4.548, "failures": [], "structure_from_the_learned_potential": {"cubic_cell_side_angstrom": 11.064, "positions_angstrom": {"Hf": [[2.226, 1.991, 6.428], [9.506, 1.639, 5.972], [8.788, 7.201, 5.95], [5.452, 6.804, 3.83], [2.147, 7.616, 7.044]], "O": [[0.522, 6.397, 7.089], [3.541, 2.528, 9.406], [7.534, 0.83, 5.749], [0.373, 1.102, 5.85], [0.47, 7.69, 9.532], [0.975, 0.956, 3.011], [6.922, 8.783, 10.705], [10.506, 4.825, 9.078], [10.016, 3.001, 4.235], [1.274, 3.571, 7.159], [9.368, 8.185, 7.601], [0.61, 5.216, 3.558], [10.022, 2.242, 9.977], [9.631, 5.329, 5.68], [7.439, 6.083, 4.578], [5.191, 5.093, 9.377], [4.887, 4.854, 4.426], [5.744, 4.585, 6.982], [1.401, 3.85, 10.615], [4.52, 6.137, 2.121], [0.663, 9.195, 6.928], [2.685, 8.816, 8.724], [7.758, 8.629, 5.064], [0.052, 10.856, 9.181], [7.351, 0.537, 9.624], [3.472, 6.329, 7.728], [0.992, 9.254, 0.443], [9.823, 0.155, 0.56], [8.129, 10.394, 2.782], [10.865, 9.936, 2.801], [1.413, 7.402, 2.148], [2.878, 6.639, 10.939], [4.101, 2.78, 6.732], [10.836, 5.949, 0.459], [5.669, 10.339, 4.521], [3.507, 9.303, 6.386], [2.034, 2.831, 4.485], [8.822, 7.876, 1.389], [6.538, 2.374, 7.711], [9.572, 3.248, 7.013], [9.651, 10.754, 4.932], [7.423, 6.735, 7.462], [6.544, 6.028, 0.54], [8.741, 5.139, 2.476], [5.277, 7.185, 5.825], [7.265, 3.313, 4.699], [9.069, 0.699, 7.752], [8.695, 4.322, 0.033], [9.087, 9.528, 9.578], [3.475, 10.775, 2.811], [5.153, 0.118, 7.329], [2.664, 0.46, 4.954], [2.301, 2.981, 2.092], [4.018, 4.064, 0.499], [10.38, 7.635, 4.635], [7.23, 9.646, 7.671], [1.638, 9.175, 4.396], [5.957, 2.572, 10.217], [8.564, 6.822, 9.926], [10.811, 3.244, 1.555], [4.177, 1.539, 1.137], [6.477, 10.943, 1.074], [2.279, 6.796, 5.178], [5.651, 7.817, 8.813], [4.678, 2.136, 4.087], [4.004, 8.189, 3.724], [1.612, 1.046, 0.353], [6.365, 8.157, 2.549], [4.48, 10.817, 9.88], [2.386, 0.552, 7.832]], "Ta": [[7.611, 10.339, 4.528], [5.489, 0.868, 10.982], [0.974, 7.185, 3.96], [3.839, 9.809, 4.505], [0.612, 3.41, 3.214], [2.67, 2.637, 0.063], [6.967, 0.458, 7.673], [3.609, 10.309, 8.172], [5.433, 3.445, 5.371], [8.583, 4.597, 4.202], [5.152, 3.329, 8.637], [4.578, 5.761, 0.333], [0.486, 10.681, 4.438], [7.595, 8.192, 8.909], [1.131, 7.256, 0.26], [0.432, 10.825, 1.237], [10.482, 3.882, 10.78], [8.396, 6.128, 0.584], [5.336, 6.456, 7.519], [9.384, 0.456, 9.699], [3.146, 1.54, 3.189], [10.81, 9.077, 8.532], [10.86, 4.668, 7.296], [7.392, 9.136, 1.42]]}}, "structure_relaxed_by_dft": {"cubic_cell_side_angstrom": 10.949, "positions_angstrom": {"Hf": [[2.172, 2.084, 6.357], [9.26, 1.851, 5.891], [8.489, 7.141, 5.845], [5.515, 6.56, 3.756], [2.159, 7.716, 6.625]], "O": [[0.444, 6.975, 7.426], [3.41, 2.507, 9.225], [7.269, 0.9, 5.71], [0.304, 1.244, 5.843], [0.139, 7.73, 9.849], [0.946, 1.148, 2.946], [6.876, 8.776, 10.544], [10.618, 4.915, 8.859], [9.855, 2.772, 4.026], [1.623, 3.836, 7.098], [9.191, 8.169, 7.401], [10.918, 5.015, 3.511], [10.173, 2.187, 9.81], [9.657, 5.479, 5.691], [7.489, 5.966, 4.428], [5.039, 5.044, 9.166], [5.271, 4.536, 4.263], [5.519, 4.527, 6.833], [1.487, 3.966, 10.535], [4.43, 5.982, 2.125], [0.444, 9.459, 6.515], [2.077, 8.834, 8.419], [7.403, 8.519, 4.951], [0.155, 10.632, 8.967], [7.393, 0.468, 9.641], [3.29, 6.446, 7.578], [1.288, 9.072, 0.734], [9.926, 0.016, 0.589], [8.092, 10.258, 2.786], [0.154, 9.812, 3.088], [1.387, 6.943, 2.26], [2.882, 6.624, 10.784], [4.147, 2.573, 6.625], [10.601, 5.822, 0.501], [5.547, 10.312, 4.399], [3.643, 9.312, 6.411], [2.077, 2.842, 4.43], [8.811, 7.788, 1.299], [6.577, 2.49, 7.433], [9.975, 3.39, 6.832], [9.439, 10.764, 5.008], [7.212, 6.686, 7.385], [6.483, 5.978, 0.433], [8.468, 4.981, 2.284], [5.128, 6.906, 5.697], [7.642, 3.311, 4.951], [8.972, 0.891, 7.713], [8.607, 4.257, 10.706], [9.066, 9.409, 9.365], [3.277, 10.601, 2.748], [5.071, 0.299, 7.816], [2.445, 0.308, 4.934], [2.363, 3.064, 2.058], [4.114, 3.966, 0.421], [10.004, 7.684, 4.422], [7.143, 9.644, 7.418], [1.741, 8.592, 4.639], [5.835, 2.385, 9.96], [8.433, 6.795, 9.702], [10.71, 3.17, 1.398], [4.169, 1.522, 1.166], [6.346, 10.788, 1.145], [1.52, 6.068, 5.41], [5.465, 7.912, 8.642], [4.668, 1.979, 4.095], [4.039, 7.997, 3.74], [1.672, 1.028, 0.39], [6.318, 7.974, 2.438], [4.126, 10.495, 10.058], [2.362, 0.59, 7.753]], "Ta": [[7.511, 10.275, 4.53], [5.367, 0.726, 10.86], [0.686, 6.98, 3.988], [3.795, 9.66, 4.395], [0.565, 3.178, 3.054], [2.68, 2.652, 0.046], [6.939, 0.53, 7.744], [3.445, 10.187, 8.227], [5.688, 3.178, 5.377], [8.851, 4.614, 4.032], [5.041, 3.244, 8.433], [4.567, 5.709, 0.326], [0.458, 10.442, 4.906], [7.47, 8.19, 8.766], [1.152, 7.151, 0.375], [0.618, 10.692, 1.427], [10.448, 3.92, 10.513], [8.392, 6.029, 0.472], [5.166, 6.384, 7.484], [9.495, 0.41, 9.602], [3.117, 1.547, 3.138], [10.755, 8.79, 8.363], [0.131, 4.951, 7.077], [7.369, 9.025, 1.412]]}}, "run_times": ["melt and quench on the learned potential PET-MAD-S 1.6, 6 runs (96 to 99 atoms): 4,133 to 4,806 s each on 4 vCPUs (Intel Xeon).", "r²SCAN+rVV10 relaxation in VASP, 6 runs (96 to 99 atoms): 337 to 1,042 s each on 16 vCPUs (AMD EPYC, Intel Xeon).", "r²SCAN response to a field in VASP, 4 runs (96 to 99 atoms): 1,087 to 3,330 s each on 16 vCPUs (AMD EPYC, Intel Xeon).", "r²SCAN+rVV10 force constants in VASP, 4 runs (96 to 99 atoms): 435 to 948 s each on 16 vCPUs (AMD EPYC, Intel Xeon).", "r²SCAN+rVV10 elastic constants in VASP, 6 runs (96 to 99 atoms): 820 to 8,227 s each on 16 vCPUs (AMD EPYC, Intel Xeon).", "HSE06 levels in VASP, 4 runs (96 to 99 atoms): 189 to 361 s each on 16 vCPUs (AMD EPYC, Intel Xeon).", "r²SCAN optical spectrum in VASP, 4 runs (96 to 99 atoms): 473 to 809 s each on 16 vCPUs (AMD EPYC, Intel Xeon)."]}